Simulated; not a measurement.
{"formula": "Sn3GeTe4", "space_group": "P4/mmm", "property": "Mössbauer parameters", "of": {"nucleus": "119Sn"}, "method": {"name": "r²SCAN+rVV10", "program": "dft", "known_error": "In our tests its isomer shifts missed 27 measured ones by 0.12 mm/s on average, and its splittings were typically a quarter off, and too large for tin(II)."}, "notes": ["The parameters are for atoms at rest. Velocities are for the γ ray of 23.87 keV. The splitting has the sign of eQVzz, for the excited level's tabulated quadrupole moment Q of −132 mb (Stone, IAEA, INDC(NDS)-0833, 2021). A site's number counts its element's sites in the structure's order.", "The isomer shift is against CaSnO₃ or SnO₂, from the density at the nucleus by a straight line that is fitted to the measured shifts of 27 sites. How well it ranks similar crystals hasn't been tested.", "Spin–orbit coupling is left out, which can move the gradients at and beside Sn and Te. In our tests it moved some heavy elements' by next to nothing, and Bi's in Bi₂Se₃ by over half."], "caution": "The crystal's structure or ground state is in some doubt; see the notes after the results.", "structure": {"cell": {"a": 4.416, "c": 12.463}, "sites": [["Sn", "1a", 0, 0, 0], ["Sn", "2h", 0.5, 0.5, 0.2531], ["Ge", "1b", 0, 0, 0.5], ["Te", "1c", 0.5, 0.5, 0], ["Te", "1d", 0.5, 0.5, 0.5], ["Te", "2g", 0, 0, 0.2581]], "relaxed_in": "r²SCAN+rVV10", "starting_structure": "a calculated one from the Alexandria database"}, "values": {"sites": {"Sn1": {"isomer_shift_mm_per_s": 3.47, "quadrupole_splitting_mm_per_s": -0.2, "Vzz_1e21_V_per_m2": 2.44, "asymmetry": 0, "Vzz_axis": "along c (towards a neighbouring Te)"}, "Sn2": {"isomer_shift_mm_per_s": 3.43, "quadrupole_splitting_mm_per_s": 0.04, "Vzz_1e21_V_per_m2": -0.53, "asymmetry": 0, "Vzz_axis": "along c (towards a neighbouring Te)"}}, "mean_isomer_shift_mm_per_s": 3.45}, "ground_state": {"method": "r²SCAN+rVV10", "program": "dft", "energy_above_hull_meV_per_atom": 31, "magnetic_order": "none"}, "notes_on_the_results": {"notes": ["By Löwdin's projections, Sn1's valence shell holds 1.87 s and 1.99 p electrons, of which the p orbital along the axis of Vzz holds 0.65 electrons, and the two across it 0.67 each on average; Sn2's valence shell holds 1.86 s and 2.00 p electrons, of which the p orbital along the axis of Vzz holds 0.67 electrons, and the two across it 0.67 each on average. These counts move charge from anions to cations, so they compare only between sites with like neighbours, and to about 0.03 electron. In our tests an imbalance of under 0.2 electron followed the gradient poorly. In a few test crystals an s electron was worth about +3.6 mm/s of shift, and a p electron −0.4.", "The remaining notes are on the crystal's structure and ground state.", "The ground state's bands, in r²SCAN+rVV10, touch or overlap only slightly, and that functional can close a real gap."]}, "run_times": {"this_property": ["r²SCAN+rVV10 single point with electric field gradients, 2 runs (8 atoms): 8 s (1,690 k-points) and 11 s (768 k-points) on 16 vCPUs (AMD EPYC).", "r²SCAN+rVV10 single point (8 atoms, 384 k-points): 19 s on 4 vCPUs (AMD EPYC).", "Together these used 6.3 vCPU-minutes."]}}